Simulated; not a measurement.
{"reaction": "SnCl2(NH3) → SnCl2 + NH3", "what": "Loss of NH3 from amminedichlorotin as a neutral molecule, in the gas", "ligands": {"NH3": "ammine"}, "about": "Each species is calculated as one uncharged molecule in vacuum, in its lowest form found, whatever its form in a real solid, liquid or vapour. Molecules are chosen to fill series, and some have never been made.", "series": ["Loss of NH3 from MCl2(NH3) as a neutral molecule, in the gas", "Loss of L from SnCl2L as a neutral molecule, in the gas"], "method": {"program": "The DFT code, in Gaussian basis sets, with all electrons and scalar relativity (X2C).", "structures": "Shapes, conformers and spins were searched with the learned potential OrbMol-v2. The lowest few of each spin were then relaxed in PBE0-D3(BJ), which also gave the harmonic vibrations. That used x2c-TZVPPall on C and H, and the energies' basis on other atoms.", "energies": "Single points on those structures, each with a search for lower electronic states, in x2c-TZVPPall (quadruple zeta from K on) with added diffuse functions, and with no counterpoise correction. Open shells are unrestricted, and so is a singlet where that lowers it. Each species has the spin that is lowest in ωB97M-V, which is the main method. ωB97M(2) is a double hybrid.", "CCSD(T)": "On restricted Hartree–Fock orbitals, in x2c-TZVPPall, plus MP2's change on going to x2c-QZVPPall with added diffuse functions. Hf to Hg instead have cc-pwCVTZ-PP and cc-pwCVQZ-PP, with core potentials. The valence is correlated, with any shells just under it, and the rest is frozen. It isn't extrapolated to a complete basis.", "thermal_terms": "An ideal gas at 1 bar, of rigid rotors with PBE0-D3(BJ)'s unscaled harmonic vibrations. The entropy of modes under about 100 cm⁻¹ is damped by Grimme's formula. Only one conformer counts, so entropies and free energies of floppy molecules are rough. All the methods share these terms, and the spin–orbit shift.", "charges_and_bond_orders": "Intrinsic charges and spin populations come from the DFT code's own form of intrinsic atomic orbitals, and bond orders are Wiberg–Mayer indices in similar orbitals.", "spin_orbit_coupling": "Its shift is that of self-consistent two-component PBE0, in a triple-zeta basis with spin–orbit core potentials on heavy atoms. A light degenerate radical has its first-order lowering instead, and a free F, Cl or Br atom has its hydride's shift plus that lowering (an atom's from the DFT code's built-in PBE atom)."}, "check_against_measurements": "This reaction counts as unchecked, as the check had too few cases like it. On 25 measured binding enthalpies of neutral ligands (mostly CO on transition metals, and amines and ethers on group 13), ωB97M-V is off by a mean of 13 kJ/mol (12%), and misses the marks that were set beforehand.", "check_of_the_search": "Of 139 random reactions that were searched again, with 2.5 times the effort and other random starts, 0 of 263 species and 2 of 32 saddles came out over 4 kJ/mol lower. The largest fall in a barrier was 41 kJ/mol (13%). The reaction enthalpies moved by a mean of 0.1 kJ/mol (0.04%). That leaves out 1 whose repeat hadn't ended.", "products_less_reactants": {"enthalpy_at_298_K_kJ_per_mol": {"ωB97M-V": 89.4, "PBE0-D3(BJ)": 90.7, "r²SCAN-D4": 92.0, "ωB97M(2)": 88.4, "CCSD(T)": 85.5}, "agreement": "The 5 values agree on its sign. They span 6 kJ/mol, or 7% of ωB97M-V's.", "its_parts_kJ_per_mol": {"ωB97M-V electronic energy": 97.9, "spin–orbit shift": -0.3, "PBE0-D3(BJ) zero-point energy": -10.2, "heating to 298 K": 2.0}, "PBE0-D3(BJ)_entropy_at_298_K_J_per_mol_K": 131, "ωB97M-V_Gibbs_energy_at_1_bar_kJ_per_mol": {"298 K": 50, "500 K": 23, "700 K": -4}, "D3(BJ)_dispersion's_part_of_PBE0's_value_kJ_per_mol": 7.9}, "the_broken_bond_in_PBE0-D3(BJ)": {"ligand": "NH3", "distances_Å": {"Sn–N": 2.376}, "bond_order": 0.43, "relaxed_force_constant_N_per_m": 73, "ligand's_intrinsic_charge_e": 0.22, "ligand's_Bader_charge_e": 0.12, "electronic_energy_to_part_the_unrelaxed_fragments_kJ_per_mol": 104, "their_relaxation_afterwards_kJ_per_mol": {"the rest": -4, "the ligand": -1}}, "ceilings_on_the_rate": {"method": "A rough ceiling, as no path was searched: the equilibrium constant, times the rate at which the two products would rejoin if every collision of hard spheres 5 Å across did so, and at most kT/h. A barrier to rejoining, a change of spin or the need to line up makes the real rate lower, perhaps by powers of ten. It's the forward rate alone, in the high-pressure limit, so a small molecule at a reactor's pressure can be far slower, and a surface far faster. The rates aren't checked against measurements, and an error of 10 kJ/mol changes one 8-fold at 300 °C. The methods share their entropies, whose error can be tenfold too, and isn't in the spread.", "200 °C": {"log10_of_the_rate_per_s": {"ωB97M-V": 7.0, "PBE0-D3(BJ)": 6.9, "r²SCAN-D4": 6.8, "ωB97M(2)": 7.2, "CCSD(T)": 7.5}, "spread_across_methods_in_powers_of_ten": 0.7, "in_ωB97M-V": {"set_by": "the products' parting", "ΔH_kJ_per_mol": 88, "log10_of_the_prefactor_of_exp(−ΔH/RT)_per_s": 16.7}}, "300 °C": {"log10_of_the_rate_per_s": {"ωB97M-V": 8.7, "PBE0-D3(BJ)": 8.6, "r²SCAN-D4": 8.5, "ωB97M(2)": 8.8, "CCSD(T)": 9.1}, "spread_across_methods_in_powers_of_ten": 0.6, "in_ωB97M-V": {"set_by": "the products' parting", "ΔH_kJ_per_mol": 86, "log10_of_the_prefactor_of_exp(−ΔH/RT)_per_s": 16.6}}, "400 °C": {"log10_of_the_rate_per_s": {"ωB97M-V": 9.9, "PBE0-D3(BJ)": 9.8, "r²SCAN-D4": 9.7, "ωB97M(2)": 10.0, "CCSD(T)": 10.2}, "spread_across_methods_in_powers_of_ten": 0.5, "in_ωB97M-V": {"set_by": "the products' parting", "ΔH_kJ_per_mol": 85, "log10_of_the_prefactor_of_exp(−ΔH/RT)_per_s": 16.5}}}, "species": [{"species": "SnCl2(NH3)", "name": "amminedichlorotin", "formula": "H3Cl2NSn", "spin": "singlet", "starts_relaxed": {"by the learned potential": 40, "by DFT, until clearly higher": 5}, "in_PBE0-D3(BJ)": {"bonds_to_the_centre": [{"ligand": "Cl", "count": 2, "distances_Å": {"Sn–Cl": 2.421}, "bond_order": 0.79, "relaxed_force_constant_N_per_m": 147, "ligand's_intrinsic_charge_e": -0.47}, {"ligand": "NH3", "count": 1, "distances_Å": {"Sn–N": 2.376}, "bond_order": 0.43, "relaxed_force_constant_N_per_m": 73, "ligand's_intrinsic_charge_e": 0.22}], "angles_degrees": {"Cl–Sn–Cl": [98], "Cl–Sn–N": [83]}, "centre's_charge_e": {"intrinsic": 0.71, "Bader": 1.2}, "dipole_moment_D": 5.49, "highest_filled_level_eV": -7.21, "orbital_gap_eV": 5.79, "zero_point_energy_kJ_per_mol": 105.6, "entropy_at_298_K_J_per_mol_K": 367, "strongest_harmonic_infrared_bands_[cm⁻¹,km/mol]": [[305, 86], [578, 50], [1166, 180], [3594, 49], [3627, 40]], "atoms_Å": "Sn 0.000 0.000 0.000; Cl 2.356 0.000 0.556; Cl -0.022 1.994 -1.372; N -0.122 1.575 1.776; H -0.799 1.459 2.520; H -0.277 2.465 1.312; H 0.815 1.577 2.168"}}, {"species": "SnCl2", "name": "tin dichloride", "formula": "Cl2Sn", "spin": "singlet", "spins_tried": ["singlet", "triplet"], "starts_relaxed": {"by the learned potential": 14, "by DFT, until clearly higher": 6}, "in_PBE0-D3(BJ)": {"bonds_to_the_centre": [{"ligand": "Cl", "count": 2, "distances_Å": {"Sn–Cl": 2.364}, "bond_order": 0.95, "relaxed_force_constant_N_per_m": 193, "ligand's_intrinsic_charge_e": -0.39}], "angles_degrees": {"Cl–Sn–Cl": [98]}, "centre's_charge_e": {"intrinsic": 0.79, "Bader": 1.21}, "dipole_moment_D": 3.18, "highest_filled_level_eV": -8.05, "orbital_gap_eV": 4.89, "zero_point_energy_kJ_per_mol": 4.9, "entropy_at_298_K_J_per_mol_K": 305, "strongest_harmonic_infrared_bands_[cm⁻¹,km/mol]": [[120, 3], [339, 99], [357, 48]], "atoms_Å": "Sn 0.000 0.000 0.000; Cl -2.146 -0.925 0.359; Cl 0.854 -1.678 -1.430"}}, {"species": "NH3", "name": "ammonia", "formula": "H3N", "smiles": "N", "spin": "singlet"}], "run_times": ["search over shapes, conformers and spins, with the learned potential OrbMol-v2, 3 runs (3 to 7 atoms): 10 to 53 s each on 4 vCPUs (AMD EPYC, Intel Xeon).", "PBE0-D3(BJ) relaxations and vibrations, in the DFT code, 3 runs (3 to 7 atoms): 7 to 350 s each on 4 vCPUs (AMD EPYC).", "single points in four functionals, with PBE0's charges and bond orders, in the DFT code, 3 runs (3 to 7 atoms): 15 to 76 s each on 4 vCPUs (AMD EPYC).", "PBE0 single points without and with spin–orbit coupling, in the DFT code, 3 runs (3 to 7 atoms): 3 to 9 s each on 4 vCPUs (AMD EPYC).", "CCSD(T) in a triple-zeta basis, and MP2 in a quadruple-zeta one, in the DFT code, 2 runs (3 to 7 atoms): 8 to 35 s each on 8 vCPUs (AMD EPYC).", "CCSD(T) in a triple-zeta basis, and MP2 in a quadruple-zeta one, in the DFT code (4 atoms): 3 s on 4 vCPUs (AMD EPYC).", "PBE0-D3(BJ) single points of the two unrelaxed fragments, in the DFT code (3 atoms): 8 s on 4 vCPUs (AMD EPYC)."]}